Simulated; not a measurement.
{"formula": "C13H18N2O4", "space_group": "Cc", "property": "effective masses", "method": {"name": "r²SCAN+rVV10 without spin–orbit coupling or phonons, as the bare bands' conductivity masses, averaged over each edge's carriers at 300 K", "program": "The DFT code and BoltzTraP2 26.3.1"}, "notes": ["A carrier's mass is the harmonic mean over directions.", "The distance to the next band is the least at one k-point, among the states within 0.1 eV of the edge.", "A density-of-states mass gives the effective density of states at 300 K, and can lie under the conductivity mass where a band isn't parabolic.", "Values are capped at 50 mₑ. A heavier mass is only rough, and the interpolation's noise can make it far too light.", "Coordinates of k are in the reciprocal axes of the conventional cell.", "The remaining notes are on the crystal's structure and ground state.", "In a crystal of molecules, the gap in r²SCAN+rVV10 was typically 35 to 45% narrower than by G₀W₀ in our tests."], "caution": "Some of these results are doubtful; see the notes after them.", "structure": {"cell": {"a": 11.342, "b": 12.901, "c": 8.939, "beta": 96.65}, "sites": [["C", "4a", 0, 0.0426, 0], ["C", "4a", -0.0031, 0.2457, 0.107], ["C", "4a", 0.0507, 0.1236, 0.9235], ["C", "4a", 0.0488, 0.2237, 0.9741], ["C", "4a", 0.1918, 0.1784, 0.5881], ["C", "4a", 0.2388, 0.1881, 0.4387], ["C", "4a", 0.2396, 0.2843, 0.3673], ["C", "4a", 0.2826, 0.2944, 0.2291], ["C", "4a", 0.2834, 0.1021, 0.3684], ["C", "4a", 0.3267, 0.2085, 0.1588], ["C", "4a", 0.3271, 0.1122, 0.2304], ["C", "4a", 0.3713, 0.2185, 0.0087], ["C", "4a", 0.4504, 0.4335, 0.6277], ["H", "4a", 0.0278, 0.4014, 0.1178], ["H", "4a", 0.0253, 0.433, 0.5303], ["H", "4a", 0.0912, 0.1067, 0.8224], ["H", "4a", 0.0858, 0.2872, 0.9153], ["H", "4a", 0.0955, 0.1897, 0.5759], ["H", "4a", 0.1337, 0.456, 0.6572], ["H", "4a", 0.1654, 0.4765, 0.9132], ["H", "4a", 0.2114, 0.1021, 0.6375], ["H", "4a", 0.206, 0.3519, 0.4207], ["H", "4a", 0.23, 0.2373, 0.6675], ["H", "4a", 0.2594, 0.3937, 0.8821], ["H", "4a", 0.281, 0.3694, 0.1743], ["H", "4a", 0.2861, 0.0268, 0.4232], ["H", "4a", 0.3618, 0.0452, 0.1769], ["H", "4a", 0.408, 0.4895, 0.6941], ["H", "4a", 0.4172, 0.3197, 0.7819], ["H", "4a", 0.4585, 0.1515, 0.7682], ["H", "4a", 0.4987, 0.4633, 0.9609], ["O", "4a", 0.0925, 0.4798, 0.5599], ["O", "4a", 0.205, 0.4452, 0.8322], ["O", "4a", 0.3679, 0.3073, 0.9468], ["O", "4a", 0.4107, 0.139, 0.9495], ["N", "4a", -0.0104, 0.3395, 0.1653], ["N", "4a", 0.4511, 0.335, 0.6792]], "relaxed_in": "r²SCAN+rVV10", "starting_structure": "a measured one from the Crystallography Open Database"}, "values": {"electron_mass_mₑ": 13, "electron_masses_by_direction_mₑ": {"at 20° from the normal to the ab plane": 7.6, "at 20° from a": 18, "along b": 23}, "electron_density_of_states_mass_mₑ": 11, "effective_density_of_conduction_states_at_300_K_per_cm3": 8.8e+20, "conduction_bottom_at": "near k = (0.54, 0, 0.21)", "distance_to_the_next_conduction_band_eV": 0.0, "hole_mass_mₑ": 36, "hole_masses_by_direction_mₑ": {"at 19° from [101]": 18, "at 6° from [10−1]": 38, "along b": "over 50"}, "hole_density_of_states_mass_mₑ": 17, "effective_density_of_valence_states_at_300_K_per_cm3": 1.8e+21, "valence_top_at": "zone-boundary point k = (0.5, 0.5, −0.5)", "distance_to_the_next_valence_band_eV": 0.0}, "ground_state": {"method": "r²SCAN+rVV10", "program": "dft", "energy_above_hull_meV_per_atom": 116, "magnetic_order": "none"}, "notes_on_the_results": {"notes": ["Holes, whose edge lies at the zone-boundary point k = (0.5, 0.5, −0.5): 18.0 mₑ at 19° from [101], 38.1 at 6° from [10−1] and 860 along b, with a harmonic mean of 36.1. Their density-of-states mass, with all bands and valleys, is 17.0 mₑ. At the edge's own wavevector, the next band lies 0.07 eV lower. Among the states within 0.1 eV of the edge, that vertical distance falls to zero.", "A check of the slopes at some points suggests that the interpolation makes the holes about 10% too heavy.", "The remaining notes are on the crystal's structure and ground state.", "Its volume ends 9% smaller and its cell's a ends 7% shorter than in the measured structure from which it began. The calculation leaves out thermal and zero-point expansion."], "on_the_method": {"known_error": "We have no test on crystals of molecules or on bands as narrow as its electrons' and holes', whose masses depend strongly on the functional, and whose real carriers often hop as small polarons."}}, "run_times": {"this_property": ["r²SCAN+rVV10 single point with band energies, 6 runs (74 atoms, 18 k-points): from 7 s (bands at 1 k-point) to 2.8 min (bands at 320 k-points) on 16 vCPUs, summing to 7.6 min.", "BoltzTraP2, band interpolation and Boltzmann transport (74 atoms, 6 bands, 282 irreducible k-points): 3 s on 4 vCPUs (AMD EPYC).", "Together these used 2.0 vCPU-hours."]}}